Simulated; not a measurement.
{"material": "amorphous SiO₂/largely crystalline HfO₂ with an oxide layer of 75% Dy and 25% Ge", "family": "dipole layers between amorphous silica and largely crystalline hafnia", "design": {"dopant": "Ge", "codopant": "Dy", "share": 75}, "added_cations_1e14_per_cm2": {"Dy": 5.44, "Ge": 1.81}, "method": "Learned potentials made this structure. NEP89 quenched the two films, and PET-MAD relaxed them, and then, with every mass set to 25 u, melted the middle of the stack at 5000 K, held it at 3200 K for 4.5 ps, cooled it to 1400 K in 9 ps and then to 100 K, and relaxed it. r²SCAN in our DFT code at 500 eV (PAW, Γ point, dipole correction) then relaxed it for up to 12 steps, towards 0.12 eV/Å. Atoms tagged 0 stayed where the potentials put them, and those tagged 2 moved as one body. The undoped stacks' and crystalline oxides' values were calculated beforehand in our DFT code, with the same PAW files. A threshold shift is the vacuum step of a blank, which is the same stack with a layer of HfO₂, less this stack's. The learned potential is poor for open 4f shells, so it melted Y in place of Dy, and only the DFT relaxation tells the two apart. There Dy is trivalent, with its 4f electrons held in the core, so their levels are left out of the gap.", "check_against_measurements": "This method missed its check: for six elements, differences between mean shifts were 0.32 V off, where 0.25 was allowed and predicting no change gives 0.44. That supports a large change's direction, and not its size. The other quantities are unchecked. Measured with Dy alone, in other stacks: about −0.25 V from a 1 nm cap, of which an unknown share reached the interface (Van Elshocht et al., Journal of Vacuum Science and Technology B 27, 209, 2009). No measured shift was compared for Ge.", "limits": "There is no silicon channel, gate metal or fixed charge, and the layer was put at the interface by hand. The potentials have no explicit long-range electrostatics. PET-MAD's energies favour large dipoles more than r²SCAN's do, so it probably exaggerates differences between layers. The slab's free faces can set its gap. The melt's height is fixed by an assumed volume for each oxide, which the added thickness mostly repeats.", "note": "This is one small glass. Its step scatters from glass to glass by 0.6 to 1.2 V, depending on the layer, so only the mean of many is a prediction. A state's shares are as our DFT code divides it among the atoms, and another division would give other shares.", "caution": "Some of these results are doubtful; see the notes after them.", "zero_of_the_shifts": "The blank only adds HfO₂ to HfO₂, which should shift nothing, yet its vacuum step lies 0.26 ± 0.05 V from that of the stack with no layer, for an unknown cause. So the zero of these shifts is unsure by about that much, and those from the blank were mostly more negative than the measured ones.", "threshold_shift_of_all_cells_V": {"mean": -0.312, "standard_error": 0.073, "cells": 125, "mean_from_the_stack_with_no_layer": -0.043}, "r2SCAN": {"vacuum_step_hafnia_less_silica_eV": -1.678, "slab_gap_eV": 4.092, "highest_filled_state_shares": {"O": 0.96, "Si": 0.0, "Hf": 0.02, "Dy": 0.01, "Ge": 0.01}, "lowest_empty_state_shares": {"O": 0.39, "Si": 0.0, "Hf": 0.61, "Dy": 0.0, "Ge": 0.0}, "threshold_shift_V": 0.448, "largest_force_left_eV_per_angstrom": 0.073, "dopants": {"Dy": {"effective_coordination_number": 5.22, "oxygen_bond_angstrom": 2.25, "share_of_its_oxygens_on_Si": 0.32, "share_of_its_oxygens_on_Hf": 0.68}, "Ge": {"effective_coordination_number": 4.04, "oxygen_bond_angstrom": 1.788, "share_of_its_oxygens_on_Si": 0.12, "share_of_its_oxygens_on_Hf": 0.62}}, "Si_O_Si_bridges": 44, "oxygens_on_one_Si": 8, "O_O_bonds": 0}, "structure_from_the_learned_potentials": {"cell_angstrom": [10.5, 10.5, 29.0], "elements": "O Si O O Si Si O O O O O Si O Si O Si O O Si O O O O Si Si O Si O Si O Si O O O Si Si O O Si O O O Si O Si O Si Si Si O O O Si Si O O O Si O O O O O O O Si O O O O O O O O O Hf Hf O O O O O O O O Hf O O O O O O O Hf O O O O O O Hf Hf O O O O Hf O Hf Hf O O O Hf Hf O O O O Hf O O O Hf O Hf O O O Hf Hf Hf O Hf O Hf O Hf Hf Hf Hf O O Hf Dy Dy O Dy Dy O Ge Dy O Ge O O O O O O O O O Dy O", "tags": "100000110010011000101101101111001010101110010001001100001110001000001010212211122222122112221212211112211111122111121221112122222222221111221111111111111111111111111", "positions_angstrom": [[8.438, 9.389, 9.606], [5.124, 1.172, 6.197], [5.323, 3.706, 8.535], [8.865, 1.651, 5.9], [7.66, 2.62, 6.419], [10.136, 1.412, 6.87], [10.168, 10.393, 12.159], [3.569, 0.321, 10.558], [8.237, 4.099, 6.167], [4.528, 6.225, 8.541], [0.107, 7.96, 12.564], [8.641, 9.618, 8.027], [7.549, 8.554, 5.176], [5.994, 1.036, 14.58], [4.639, 0.081, 14.686], [0.167, 6.698, 8.561], [8.772, 8.165, 7.325], [3.753, 8.69, 9.002], [2.799, 9.948, 9.465], [9.89, 0.076, 7.749], [9.749, 4.198, 10.076], [5.722, 1.372, 12.914], [0.75, 8.021, 7.765], [9.082, 7.237, 12.69], [0.863, 9.334, 11.886], [2.434, 0.303, 8.061], [7.281, 8.766, 10.562], [8.01, 7.859, 11.674], [2.352, 3.717, 10.936], [3.43, 4.475, 10.008], [5.025, 7.752, 8.586], [9.002, 6.321, 5.357], [6.209, 1.876, 10.291], [10.246, 2.674, 7.899], [9.691, 1.437, 11.949], [6.013, 2.256, 8.732], [2.91, 2.784, 12.09], [3.163, 4.462, 7.138], [10.443, 2.844, 9.495], [1.324, 4.88, 11.554], [6.552, 9.988, 11.329], [3.552, 1.296, 5.817], [1.809, 5.321, 6.836], [4.807, 8.21, 16.493], [9.44, 5.14, 6.385], [1.423, 5.681, 8.389], [2.34, 0.419, 6.451], [10.37, 5.353, 11.015], [8.935, 7.883, 5.717], [7.305, 10.165, 7.303], [1.45, 9.365, 10.351], [8.096, 1.515, 12.196], [4.047, 4.688, 8.53], [1.264, 8.144, 6.216], [5.156, 1.198, 7.835], [0.493, 4.634, 6.115], [6.214, 7.929, 9.692], [6.686, 1.075, 11.608], [9.816, 1.633, 10.338], [9.471, 5.82, 7.863], [0.996, 1.225, 6.046], [10.416, 8.448, 5.312], [9.412, 5.693, 12.282], [2.024, 6.709, 5.969], [6.22, 2.295, 5.707], [6.49, 9.203, 6.254], [7.465, 2.416, 8.023], [5.609, 8.139, 7.11], [10.381, 6.76, 10.141], [2.268, 9.375, 5.929], [1.511, 2.864, 9.828], [5.518, 10.246, 5.52], [4.407, 5.119, 23.774], [5.403, 3.401, 18.1], [6.891, 10.368, 22.007], [8.366, 3.369, 23.394], [9.426, 6.947, 19.755], [5.202, 8.669, 20.114], [0.248, 1.852, 16.184], [1.642, 3.365, 22.008], [4.409, 8.617, 23.771], [6.888, 3.37, 22.011], [9.614, 3.377, 21.806], [4.41, 1.618, 23.772], [2.09, 9.159, 16.059], [5.776, 5.119, 22.301], [4.367, 10.37, 21.814], [2.796, 3.695, 17.925], [0.095, 6.771, 18.135], [1.642, 6.865, 22.01], [1.967, 1.613, 23.821], [9.661, 1.621, 23.76], [8.068, 3.46, 17.965], [0.528, 5.116, 22.293], [4.89, 5.23, 16.326], [7.221, 8.62, 23.822], [1.966, 5.113, 23.823], [0.286, 1.64, 19.963], [3.077, 1.442, 16.777], [0.328, 10.379, 17.997], [1.408, 1.837, 18.045], [0.531, 8.614, 22.291], [4.363, 6.871, 21.816], [3.036, 5.038, 20.007], [8.312, 1.606, 19.826], [5.49, 1.625, 20.136], [4.012, 3.334, 16.243], [2.948, 1.65, 19.583], [3.803, 10.062, 16.486], [0.532, 1.615, 22.29], [7.222, 1.618, 23.821], [8.204, 10.406, 17.768], [8.218, 8.537, 19.557], [9.444, 10.378, 19.576], [4.111, 3.342, 19.689], [1.967, 8.617, 23.822], [5.354, 10.46, 17.944], [6.89, 6.868, 22.012], [1.644, 10.366, 22.005], [1.608, 5.326, 18.571], [5.572, 4.981, 20.145], [7.922, 6.607, 16.972], [9.66, 5.121, 23.767], [9.383, 3.399, 19.606], [9.662, 8.617, 23.762], [8.367, 6.867, 23.395], [4.362, 3.374, 21.816], [9.614, 6.87, 21.806], [7.22, 5.118, 23.824], [3.112, 3.364, 23.4], [8.368, 10.367, 23.392], [5.779, 1.618, 22.3], [9.617, 10.369, 21.806], [3.114, 10.365, 23.398], [10.135, 8.375, 16.045], [6.75, 5.029, 18.249], [8.499, 7.332, 14.189], [4.29, 6.755, 19.805], [3.114, 6.864, 23.4], [5.78, 8.619, 22.299], [4.222, 0.009, 19.716], [0.274, 5.178, 20.201], [8.216, 5.306, 19.646], [1.338, 8.471, 17.921], [3.463, 0.813, 12.587], [9.463, 0.091, 16.015], [10.44, 5.706, 15.239], [6.846, 1.66, 18.224], [0.551, 3.514, 14.744], [3.461, 6.944, 14.375], [3.99, 6.696, 16.002], [1.517, 7.66, 14.545], [5.621, 2.326, 15.492], [9.212, 6.844, 15.789], [10.42, 2.401, 12.989], [2.617, 3.646, 14.969], [0.35, 3.607, 18.217], [2.033, 9.544, 12.987], [2.338, 6.552, 16.784], [0.272, 8.676, 20.067], [7.422, 0.45, 15.024], [5.687, 6.74, 18.403], [2.49, 7.266, 19.154], [6.667, 8.588, 17.931], [2.916, 9.701, 18.436]]}, "structure_after_r2SCAN": {"cell_angstrom": [10.5, 10.5, 29.0], "elements": "O Si O O Si Si O O O O O Si O Si O Si O O Si O O O O Si Si O Si O Si O Si O O O Si Si O O Si O O O Si O Si O Si Si Si O O O Si Si O O O Si O O O O O O O Si O O O O O O O O O Hf Hf O O O O O O O O Hf O O O O O O O Hf O O O O O O Hf Hf O O O O Hf O Hf Hf O O O Hf Hf O O O O Hf O O O Hf O Hf O O O Hf Hf Hf O Hf O Hf O Hf Hf Hf Hf O O Hf Dy Dy O Dy Dy O Ge Dy O Ge O O O O O O O O O Dy O", "tags": "100000110010011000101101101111001010101110010001001100001110001000001010212211122222122112221212211112211111122111121221112122222222221111221111111111111111111111111", "positions_angstrom": [[8.424, 9.416, 9.606], [5.124, 1.172, 6.197], [5.323, 3.706, 8.535], [8.865, 1.651, 5.9], [7.66, 2.62, 6.419], [10.136, 1.412, 6.87], [10.134, 10.407, 12.126], [3.595, 0.349, 10.491], [8.237, 4.099, 6.167], [4.528, 6.225, 8.541], [0.136, 7.995, 12.477], [8.641, 9.618, 8.027], [7.549, 8.554, 5.176], [6.014, 1.334, 14.376], [4.684, 0.361, 14.456], [0.167, 6.698, 8.561], [8.772, 8.165, 7.325], [3.753, 8.69, 9.002], [2.81, 9.954, 9.435], [9.89, 0.076, 7.749], [9.734, 4.185, 10.101], [5.737, 1.616, 12.742], [0.75, 8.021, 7.765], [9.109, 7.288, 12.671], [0.847, 9.381, 11.806], [2.434, 0.303, 8.061], [7.277, 8.779, 10.567], [8.024, 7.819, 11.617], [2.351, 3.752, 10.929], [3.43, 4.507, 10.014], [5.025, 7.752, 8.586], [9.002, 6.321, 5.357], [6.222, 1.854, 10.245], [10.246, 2.674, 7.899], [9.713, 1.453, 11.848], [6.013, 2.256, 8.732], [2.893, 2.832, 12.096], [3.163, 4.462, 7.138], [10.451, 2.856, 9.478], [1.305, 4.889, 11.588], [6.581, 10.004, 11.38], [3.552, 1.296, 5.817], [1.809, 5.321, 6.836], [4.892, 8.625, 16.114], [9.44, 5.14, 6.385], [1.423, 5.681, 8.389], [2.34, 0.419, 6.451], [10.351, 5.359, 11.018], [8.935, 7.883, 5.717], [7.305, 10.165, 7.303], [1.433, 9.401, 10.279], [8.133, 1.574, 12.106], [4.047, 4.688, 8.53], [1.264, 8.144, 6.216], [5.156, 1.198, 7.835], [0.493, 4.634, 6.115], [6.199, 7.96, 9.698], [6.726, 1.106, 11.554], [9.847, 1.587, 10.24], [9.471, 5.82, 7.863], [0.996, 1.225, 6.046], [10.416, 8.448, 5.312], [9.449, 5.711, 12.326], [2.024, 6.709, 5.969], [6.22, 2.295, 5.707], [6.49, 9.203, 6.254], [7.465, 2.416, 8.023], [5.609, 8.139, 7.11], [10.374, 6.752, 10.138], [2.268, 9.375, 5.929], [1.513, 2.91, 9.819], [5.518, 10.246, 5.52], [4.391, 5.6, 23.318], [5.399, 3.843, 17.698], [6.875, 10.848, 21.55], [8.35, 3.849, 22.937], [9.37, 7.34, 19.28], [5.222, 9.129, 19.66], [0.306, 2.295, 15.792], [1.626, 3.846, 21.552], [4.393, 9.098, 23.315], [6.872, 3.85, 21.555], [9.598, 3.857, 21.35], [4.394, 2.099, 23.315], [2.128, 9.426, 15.783], [5.76, 5.6, 21.845], [4.351, 10.851, 21.358], [2.821, 4.084, 17.503], [0.091, 7.196, 17.622], [1.626, 7.346, 21.554], [1.951, 2.094, 23.365], [9.645, 2.101, 23.304], [8.076, 3.953, 17.498], [0.512, 5.596, 21.837], [5.179, 5.581, 15.864], [7.205, 9.1, 23.366], [1.95, 5.593, 23.367], [0.275, 2.122, 19.556], [3.09, 1.839, 16.347], [0.312, 10.901, 17.603], [1.421, 2.301, 17.621], [0.515, 9.095, 21.834], [4.347, 7.351, 21.359], [3.027, 5.508, 19.523], [8.291, 2.097, 19.347], [5.512, 2.108, 19.694], [4.045, 3.754, 15.859], [2.959, 2.117, 19.181], [3.781, 10.408, 16.206], [0.516, 2.095, 21.834], [7.206, 2.098, 23.365], [8.224, 10.836, 17.384], [8.225, 9.002, 19.219], [9.396, 10.872, 19.158], [4.11, 3.796, 19.264], [1.951, 9.097, 23.365], [5.361, 10.9, 17.554], [6.874, 7.348, 21.555], [1.628, 10.846, 21.549], [1.648, 5.765, 18.05], [5.554, 5.455, 19.716], [8.034, 7.076, 16.888], [9.644, 5.601, 23.311], [9.377, 3.874, 19.156], [9.646, 9.097, 23.306], [8.351, 7.347, 22.938], [4.346, 3.854, 21.36], [9.598, 7.35, 21.35], [7.204, 5.598, 23.368], [3.096, 3.845, 22.944], [8.352, 10.847, 22.935], [5.763, 2.098, 21.843], [9.601, 10.849, 21.35], [3.098, 10.845, 22.941], [10.158, 8.844, 15.782], [6.718, 5.474, 17.848], [8.522, 7.478, 14.148], [4.248, 7.222, 19.35], [3.098, 7.345, 22.944], [5.764, 9.099, 21.843], [4.248, 0.507, 19.307], [0.268, 5.688, 19.734], [8.189, 5.704, 19.303], [1.245, 9.017, 17.64], [3.479, 0.856, 12.498], [9.518, 0.504, 15.615], [10.59, 6.083, 15.089], [6.852, 2.125, 17.686], [0.6, 3.914, 14.319], [3.665, 7.322, 13.973], [4.239, 7.044, 15.578], [1.664, 7.799, 14.377], [5.683, 2.63, 15.282], [9.385, 7.222, 15.735], [10.464, 2.459, 12.815], [2.649, 4.145, 14.627], [0.367, 4.071, 17.789], [2.029, 9.649, 12.871], [2.609, 6.689, 16.34], [0.259, 9.126, 19.594], [7.441, 0.757, 14.795], [5.636, 7.171, 17.96], [2.462, 7.729, 18.665], [6.673, 9.045, 17.61], [2.868, 10.195, 18.123]]}, "notes_on_the_results": {"known_limit": "Where our DFT code holds a lanthanide's 4f shell in the core, it uses pslibrary's PAW files with an added f projector. That projector was set by agreement with VASP, so a repeat in VASP isn't wholly independent. "}, "run_times": ["melt and quench of 2 cells with the learned potential PET-MAD, 64 runs (165 atoms): 2,456 to 5,057 s each on 4 vCPUs (AMD EPYC, Intel Xeon).", "r²SCAN relaxation in our DFT code, 128 runs (165 atoms): 150 to 1,393 s each on 16 vCPUs (AMD EPYC, Intel Xeon).", "HSE06 single point in our DFT code, 3 runs (165 atoms): 461 to 1,679 s each on 16 vCPUs (AMD EPYC, Intel Xeon)."]}